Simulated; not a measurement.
{"material": "amorphous InLaO₃ on GaN", "family": "amorphous insulators on GaN and silicon carbide", "design": {"channel": "GaN", "host": "La", "guest": "In", "share": 0.5, "nitrogen": 0}, "what": "one periodic stack of amorphous InLaO₃ and GaN(0001), with two interfaces", "formula": "Ga120In21La21H18N120O72", "method": "Quenched from the melt with the learned potential PET-MAD, and partly relaxed in r²SCAN with the channel's inner planes held. The barriers use this stack's line-up, HSE06 edges for the channel, and dielectric-dependent PBE0 edges for the vibrating glass. The channel is two mirrored halves, whose backs are capped with hydrogen and face each other across a gap.", "check_against_measurements": {"summary": "Barriers for holes were compared with 18 photoemission values from three groups, mostly of simple oxides on GaN. A change of insulator within one group's values was 0.63 eV off, against 1.03 eV for predicting no change, but among the metal oxides alone it was hardly better than predicting no change. Barriers for electrons failed the same check (1.6 eV off, no better than no change), and oxynitrides, the interface's own dipole and the other properties are unchecked.", "properties": {"barrier for holes": {"bar": "missed, with an error in a change of 0.63 eV, where 0.5 was allowed and predicting no change gives 1.03", "least_change_taken_as_resolved": "0.65 eV"}}, "failed": {"barrier for electrons": "an error in a change of 1.63 eV, against a bar of 0.50 and 1.60 for predicting no change"}}, "known_limit": "Against 12 measured cases on GaN and SiC, ten of this method's conduction edges were within about 0.8 eV, as often high as low. MgO's was about 3 eV too low, and that of an oxide of Al and Ti 1.5 eV too high. So a change in the barrier for electrons between insulators was no better than predicting none.", "caveats": ["By our own rule, a cell is partly crystallised if its cations' strongest Bragg peak is over half a perfect crystal's. Glassy ones have 0.15 to 0.4 of it, and some lie between.", "The hybrid's gaps of these glasses can miss those of real films by about 2 eV either way. Silica's is 9.9 eV against a measured 8.9 (Afanas'ev and Stesmans, 2000), and MgO's barriers on GaN are 2.3 eV for holes and 0.1 for electrons, against a measured 1.2 and 2.8 (Supardan and colleagues, 2019)."], "against_photoemission": "This very pair wasn't compared. In the check's La₂O₃ on GaN, the barrier for holes is 0.97 eV below one group's measured value. This design may miss by another amount.", "quench_ps": 13.8, "partly_crystallised": false, "strongest_bragg_peak_of_the_cations": 0.337, "barriers_ev": {"electrons": -0.265, "holes": 0.941}, "r2scan_gap_at_one_k_point_ev": 2.083, "largest_force_left_ev_angstrom": 0.079, "structure_from_learned_potential": {"lattice_angstrom": [[9.567, 5.524, 0.0], [-9.567, 5.524, 0.0], [0.0, 0.0, 47.747]], "sites_fractional": [["Ga", 0.0024, 0.5024, 0.5793], ["Ga", 0.1692, 0.8343, 0.5918], ["Ga", 0.0033, 0.0021, 0.5804], ["Ga", 0.1719, 0.336, 0.59], ["Ga", 0.3395, 0.6635, 0.5882], ["Ga", 0.3479, 0.1661, 0.59], ["Ga", 0.5025, 0.4941, 0.5871], ["Ga", 0.6696, 0.8281, 0.5856], ["Ga", 0.5039, 0.9958, 0.5892], ["Ga", 0.6784, 0.3346, 0.5888], ["Ga", 0.8326, 0.6661, 0.5885], ["Ga", 0.8332, 0.1616, 0.5863], ["N", 0.1722, 0.6698, 0.5751], ["N", 0.3352, 0.9948, 0.5756], ["N", 0.1754, 0.1688, 0.5759], ["N", 0.3348, 0.4964, 0.5738], ["N", 0.5031, 0.8314, 0.5739], ["N", 0.5092, 0.3308, 0.5741], ["N", 0.6678, 0.6612, 0.5731], ["N", 0.8351, 0.9967, 0.5719], ["N", 0.6681, 0.1627, 0.5738], ["N", 0.8368, 0.5034, 0.5729], ["N", 0.0041, 0.8338, 0.5748], ["N", 0.0027, 0.3335, 0.5743], ["Ga", 0.1702, 0.67, 0.5331], ["Ga", 0.3338, 0.9995, 0.5345], ["Ga", 0.1707, 0.1694, 0.5335], ["Ga", 0.3338, 0.4999, 0.5335], ["Ga", 0.5003, 0.8338, 0.5334], ["Ga", 0.5013, 0.333, 0.5337], ["Ga", 0.6664, 0.6654, 0.533], ["Ga", 0.832, 0.9991, 0.5316], ["Ga", 0.6657, 0.1659, 0.5335], ["Ga", 0.8309, 0.4998, 0.5323], ["Ga", 0.0007, 0.8313, 0.5332], ["Ga", 0.0006, 0.3315, 0.5327], ["N", 0.0, 0.5, 0.5198], ["N", 0.1667, 0.8333, 0.5198], ["N", 0.0, 0.0, 0.5198], ["N", 0.1667, 0.3333, 0.5198], ["N", 0.3333, 0.6667, 0.5198], ["N", 0.3333, 0.1667, 0.5198], ["N", 0.5, 0.5, 0.5198], ["N", 0.6667, 0.8333, 0.5198], ["N", 0.5, 0.0, 0.5198], ["N", 0.6667, 0.3333, 0.5198], ["N", 0.8333, 0.6667, 0.5198], ["N", 0.8333, 0.1667, 0.5198], ["Ga", 0.0, 0.5, 0.4788], ["Ga", 0.1667, 0.8333, 0.4788], ["Ga", 0.0, 0.0, 0.4788], ["Ga", 0.1667, 0.3333, 0.4788], ["Ga", 0.3333, 0.6667, 0.4788], ["Ga", 0.3333, 0.1667, 0.4788], ["Ga", 0.5, 0.5, 0.4788], ["Ga", 0.6667, 0.8333, 0.4788], ["Ga", 0.5, 0.0, 0.4788], ["Ga", 0.6667, 0.3333, 0.4788], ["Ga", 0.8333, 0.6667, 0.4788], ["Ga", 0.8333, 0.1667, 0.4788], ["N", 0.1667, 0.6667, 0.4654], ["N", 0.3333, 1.0, 0.4654], ["N", 0.1667, 0.1667, 0.4654], ["N", 0.3333, 0.5, 0.4654], ["N", 0.5, 0.8333, 0.4654], ["N", 0.5, 0.3333, 0.4654], ["N", 0.6667, 0.6667, 0.4654], ["N", 0.8333, 1.0, 0.4654], ["N", 0.6667, 0.1667, 0.4654], ["N", 0.8333, 0.5, 0.4654], ["N", 0.0, 0.8333, 0.4654], ["N", 1.0, 0.3333, 0.4654], ["Ga", 0.1667, 0.6667, 0.4245], ["Ga", 0.3333, 1.0, 0.4245], ["Ga", 0.1667, 0.1667, 0.4245], ["Ga", 0.3333, 0.5, 0.4245], ["Ga", 0.5, 0.8333, 0.4245], ["Ga", 0.5, 0.3333, 0.4245], ["Ga", 0.6667, 0.6667, 0.4245], ["Ga", 0.8333, 1.0, 0.4245], ["Ga", 0.6667, 0.1667, 0.4245], ["Ga", 0.8333, 0.5, 0.4245], ["Ga", 0.0, 0.8333, 0.4245], ["Ga", 1.0, 0.3333, 0.4245], ["N", 0.0, 0.5, 0.411], ["N", 0.1667, 0.8333, 0.411], ["N", 0.0, 0.0, 0.411], ["N", 0.1667, 0.3333, 0.411], ["N", 0.3333, 0.6667, 0.411], ["N", 0.3333, 0.1667, 0.411], ["N", 0.5, 0.5, 0.411], ["N", 0.6667, 0.8333, 0.411], ["N", 0.5, 0.0, 0.411], ["N", 0.6667, 0.3333, 0.411], ["N", 0.8333, 0.6667, 0.411], ["N", 0.8333, 0.1667, 0.411], ["Ga", 0.0, 0.5, 0.3701], ["Ga", 0.1667, 0.8333, 0.3701], ["Ga", 0.0, 0.0, 0.3701], ["Ga", 0.1667, 0.3333, 0.3701], ["Ga", 0.3333, 0.6667, 0.3701], ["Ga", 0.3333, 0.1667, 0.3701], ["Ga", 0.5, 0.5, 0.3701], ["Ga", 0.6667, 0.8333, 0.3701], ["Ga", 0.5, 0.0, 0.3701], ["Ga", 0.6667, 0.3333, 0.3701], ["Ga", 0.8333, 0.6667, 0.3701], ["Ga", 0.8333, 0.1667, 0.3701], ["N", 0.1667, 0.6667, 0.3566], ["N", 0.3333, 1.0, 0.3566], ["N", 0.1667, 0.1667, 0.3566], ["N", 0.3333, 0.5, 0.3566], ["N", 0.5, 0.8333, 0.3566], ["N", 0.5, 0.3333, 0.3566], ["N", 0.6667, 0.6667, 0.3566], ["N", 0.8333, 1.0, 0.3566], ["N", 0.6667, 0.1667, 0.3566], ["N", 0.8333, 0.5, 0.3566], ["N", 0.0, 0.8333, 0.3566], ["N", 1.0, 0.3333, 0.3566], ["H", 0.3333, 1.0, 0.3353], ["H", 0.1667, 0.1667, 0.3353], ["H", 0.3333, 0.5, 0.3353], ["H", 0.5, 0.8333, 0.3353], ["H", 0.6667, 0.6667, 0.3353], ["H", 0.6667, 0.1667, 0.3353], ["H", 0.8333, 0.5, 0.3353], ["H", 0.0, 0.8333, 0.3353], ["H", 1.0, 0.3333, 0.3353], ["Ga", 0.0029, 0.497, 0.0], ["Ga", 0.1559, 0.8282, 0.0005], ["Ga", 0.9925, 0.9997, 0.0014], ["Ga", 0.1571, 0.3251, 0.0011], ["Ga", 0.33, 0.6661, 0.0094], ["Ga", 0.3274, 0.1628, 0.9983], ["Ga", 0.4865, 0.4979, 0.9989], ["Ga", 0.6629, 0.8288, 0.9997], ["Ga", 0.4954, 0.9979, 0.9989], ["Ga", 0.6564, 0.3289, 0.9978], ["Ga", 0.8239, 0.6568, 0.9993], ["Ga", 0.8284, 0.1689, 0.9981], ["N", 0.1627, 0.6672, 0.0148], ["N", 0.3268, 0.9958, 0.0124], ["N", 0.1639, 0.1624, 0.0139], ["N", 0.3219, 0.4949, 0.0152], ["N", 0.4978, 0.8335, 0.014], ["N", 0.4912, 0.3319, 0.0121], ["N", 0.6592, 0.6598, 0.0131], ["N", 0.8254, 0.0002, 0.0133], ["N", 0.6588, 0.1646, 0.0127], ["N", 0.8305, 0.4934, 0.0121], ["N", 0.9894, 0.8279, 0.0132], ["N", 0.9941, 0.3286, 0.0142], ["Ga", 0.1639, 0.6666, 0.0558], ["Ga", 0.333, 0.0001, 0.0537], ["Ga", 0.1671, 0.1659, 0.0545], ["Ga", 0.3324, 0.4972, 0.0558], ["Ga", 0.5026, 0.8362, 0.0553], ["Ga", 0.4992, 0.3329, 0.0534], ["Ga", 0.666, 0.6657, 0.0539], ["Ga", 0.8324, 0.001, 0.054], ["Ga", 0.6664, 0.1672, 0.0536], ["Ga", 0.8324, 0.4986, 0.0535], ["Ga", 0.998, 0.8325, 0.0542], ["Ga", 0.9988, 0.3322, 0.0545], ["N", 0.0, 0.5, 0.0678], ["N", 0.1667, 0.8333, 0.0678], ["N", 0.0, 0.0, 0.0678], ["N", 0.1667, 0.3333, 0.0678], ["N", 0.3333, 0.6667, 0.0678], ["N", 0.3333, 0.1667, 0.0678], ["N", 0.5, 0.5, 0.0678], ["N", 0.6667, 0.8333, 0.0678], ["N", 0.5, 0.0, 0.0678], ["N", 0.6667, 0.3333, 0.0678], ["N", 0.8333, 0.6667, 0.0678], ["N", 0.8333, 0.1667, 0.0678], ["Ga", 0.0, 0.5, 0.1088], ["Ga", 0.1667, 0.8333, 0.1088], ["Ga", 0.0, 0.0, 0.1088], ["Ga", 0.1667, 0.3333, 0.1088], ["Ga", 0.3333, 0.6667, 0.1088], ["Ga", 0.3333, 0.1667, 0.1088], ["Ga", 0.5, 0.5, 0.1088], ["Ga", 0.6667, 0.8333, 0.1088], ["Ga", 0.5, 0.0, 0.1088], ["Ga", 0.6667, 0.3333, 0.1088], ["Ga", 0.8333, 0.6667, 0.1088], ["Ga", 0.8333, 0.1667, 0.1088], ["N", 0.1667, 0.6667, 0.1222], ["N", 0.3333, 1.0, 0.1222], ["N", 0.1667, 0.1667, 0.1222], ["N", 0.3333, 0.5, 0.1222], ["N", 0.5, 0.8333, 0.1222], ["N", 0.5, 0.3333, 0.1222], ["N", 0.6667, 0.6667, 0.1222], ["N", 0.8333, 1.0, 0.1222], ["N", 0.6667, 0.1667, 0.1222], ["N", 0.8333, 0.5, 0.1222], ["N", 0.0, 0.8333, 0.1222], ["N", 1.0, 0.3333, 0.1222], ["Ga", 0.1667, 0.6667, 0.1632], ["Ga", 0.3333, 1.0, 0.1632], ["Ga", 0.1667, 0.1667, 0.1632], ["Ga", 0.3333, 0.5, 0.1632], ["Ga", 0.5, 0.8333, 0.1632], ["Ga", 0.5, 0.3333, 0.1632], ["Ga", 0.6667, 0.6667, 0.1632], ["Ga", 0.8333, 1.0, 0.1632], ["Ga", 0.6667, 0.1667, 0.1632], ["Ga", 0.8333, 0.5, 0.1632], ["Ga", 0.0, 0.8333, 0.1632], ["Ga", 1.0, 0.3333, 0.1632], ["N", 0.0, 0.5, 0.1766], ["N", 0.1667, 0.8333, 0.1766], ["N", 0.0, 0.0, 0.1766], ["N", 0.1667, 0.3333, 0.1766], ["N", 0.3333, 0.6667, 0.1766], ["N", 0.3333, 0.1667, 0.1766], ["N", 0.5, 0.5, 0.1766], ["N", 0.6667, 0.8333, 0.1766], ["N", 0.5, 0.0, 0.1766], ["N", 0.6667, 0.3333, 0.1766], ["N", 0.8333, 0.6667, 0.1766], ["N", 0.8333, 0.1667, 0.1766], ["Ga", 0.0, 0.5, 0.2176], ["Ga", 0.1667, 0.8333, 0.2176], ["Ga", 0.0, 0.0, 0.2176], ["Ga", 0.1667, 0.3333, 0.2176], ["Ga", 0.3333, 0.6667, 0.2176], ["Ga", 0.3333, 0.1667, 0.2176], ["Ga", 0.5, 0.5, 0.2176], ["Ga", 0.6667, 0.8333, 0.2176], ["Ga", 0.5, 0.0, 0.2176], ["Ga", 0.6667, 0.3333, 0.2176], ["Ga", 0.8333, 0.6667, 0.2176], ["Ga", 0.8333, 0.1667, 0.2176], ["N", 0.1667, 0.6667, 0.231], ["N", 0.3333, 1.0, 0.231], ["N", 0.1667, 0.1667, 0.231], ["N", 0.3333, 0.5, 0.231], ["N", 0.5, 0.8333, 0.231], ["N", 0.5, 0.3333, 0.231], ["N", 0.6667, 0.6667, 0.231], ["N", 0.8333, 1.0, 0.231], ["N", 0.6667, 0.1667, 0.231], ["N", 0.8333, 0.5, 0.231], ["N", 0.0, 0.8333, 0.231], ["N", 1.0, 0.3333, 0.231], ["H", 0.3333, 1.0, 0.2523], ["H", 0.1667, 0.1667, 0.2523], ["H", 0.3333, 0.5, 0.2523], ["H", 0.5, 0.8333, 0.2523], ["H", 0.6667, 0.6667, 0.2523], ["H", 0.6667, 0.1667, 0.2523], ["H", 0.8333, 0.5, 0.2523], ["H", 0.0, 0.8333, 0.2523], ["H", 1.0, 0.3333, 0.2523], ["O", 0.7392, 0.3347, 0.6245], ["La", 0.1524, 0.8112, 0.8813], ["In", 0.7989, 0.7224, 0.7226], ["O", 0.5458, 0.8257, 0.6711], ["La", 0.8519, 0.4133, 0.9354], ["O", 0.5232, 0.274, 0.8547], ["O", 0.2149, 0.7049, 0.7809], ["In", 0.5833, 0.4338, 0.7753], ["O", 0.3527, 0.6665, 0.6261], ["O", 0.6335, 0.5913, 0.8055], ["La", 0.5062, 0.2544, 0.9183], ["O", 0.6286, 0.5284, 0.7361], ["O", 0.6543, 0.9324, 0.8762], ["O", 0.1048, 0.5659, 0.674], ["La", 0.0501, 0.4666, 0.8584], ["O", 0.4532, 0.5271, 0.6805], ["O", 0.9742, 0.4344, 0.7353], ["O", 0.2128, 0.1029, 0.6888], ["O", 0.6947, 0.2101, 0.9061], ["In", 0.905, 0.2313, 0.7535], ["In", 0.3184, 0.811, 0.7441], ["O", 0.2819, 0.9777, 0.7525], ["O", 0.3753, 0.9916, 0.9003], ["O", 0.331, 0.6695, 0.7172], ["La", 0.323, 0.1285, 0.8254], ["O", 0.9178, 0.7588, 0.8658], ["In", 0.4745, 0.7372, 0.8725], ["O", 0.987, 0.0069, 0.963], ["O", 0.3824, 0.357, 0.7951], ["La", 0.967, 0.3431, 0.6498], ["O", 0.4321, 0.6785, 0.9139], ["La", 0.9794, 0.1512, 0.8177], ["O", 0.0391, 0.1909, 0.9027], ["O", 0.5214, 0.9034, 0.7601], ["In", 0.5238, 0.6577, 0.6455], ["O", 0.0532, 0.51, 0.963], ["In", 0.2183, 0.2788, 0.8773], ["O", 0.4414, 0.5171, 0.9629], ["O", 0.9449, 0.5682, 0.8313], ["La", 0.6826, 0.0001, 0.9338], ["O", 0.3867, 0.1782, 0.6274], ["O", 0.8756, 0.2357, 0.8485], ["O", 0.802, 0.8392, 0.9158], ["In", 0.7215, 0.9889, 0.6482], ["O", 0.0615, 0.3441, 0.7855], ["In", 0.2086, 0.291, 0.7671], ["O", 0.6882, 0.476, 0.9044], ["La", 0.7134, 0.3753, 0.713], ["O", 0.5181, 0.2562, 0.6839], ["La", 0.6678, 0.8288, 0.788], ["La", 0.8974, 0.9574, 0.8777], ["In", 0.3678, 0.1093, 0.7143], ["O", 0.1462, 0.1008, 0.7898], ["O", 0.4693, 0.7283, 0.8172], ["O", 0.1613, 0.3366, 0.6278], ["La", 0.6385, 0.1256, 0.8614], ["O", 0.1382, 0.1024, 0.8523], ["O", 0.1315, 0.8087, 0.9617], ["In", 0.1467, 0.1584, 0.9376], ["O", 0.2243, 0.4005, 0.8435], ["O", 0.718, 0.1761, 0.7339], ["In", 0.0243, 0.0844, 0.7012], ["O", 0.486, 0.9854, 0.9601], ["O", 0.1602, 0.8256, 0.6301], ["O", 0.0734, 0.2859, 0.6859], ["O", 0.2804, 0.7093, 0.8577], ["O", 0.783, 0.083, 0.7867], ["In", 0.9562, 0.8296, 0.9429], ["In", 0.0824, 0.9395, 0.7613], ["O", 0.5335, 0.5864, 0.8633], ["La", 0.3068, 0.7813, 0.6612], ["O", 0.4924, 0.4809, 0.6249], ["O", 0.5237, 0.9949, 0.6278], ["O", 0.1106, 0.9549, 0.9138], ["La", 0.322, 0.3085, 0.6579], ["O", 0.6504, 0.8218, 0.9621], ["In", 0.5703, 0.1849, 0.6476], ["O", 0.9469, 0.7448, 0.7788], ["In", 0.3236, 0.8034, 0.8171], ["O", 0.736, 0.3779, 0.7805], ["In", 0.9612, 0.7814, 0.8226], ["O", 0.3344, 0.3299, 0.9125], ["O", 0.3163, 0.1424, 0.9585], ["In", 0.4726, 0.586, 0.7213], ["O", 0.6912, 0.8202, 0.6233], ["La", 0.6242, 0.9601, 0.711], ["O", 0.6407, 0.3354, 0.9595], ["O", 0.8698, 0.1404, 0.6223], ["In", 0.4282, 0.5227, 0.8244], ["In", 0.1457, 0.4745, 0.7095], ["O", 0.8465, 0.6668, 0.6257], ["O", 0.8188, 0.1916, 0.9602], ["La", 0.7025, 0.5182, 0.8581], ["La", 0.9782, 0.5335, 0.7825], ["O", 0.727, 0.1572, 0.6729], ["O", 0.18, 0.8781, 0.8311], ["O", 0.8163, 0.6416, 0.9601], ["O", 0.5042, 0.2493, 0.7455], ["La", 0.5822, 0.1242, 0.776], ["O", 0.4706, 0.0195, 0.8203], ["O", 0.1544, 0.3142, 0.963], ["O", 0.8291, 0.6071, 0.6927], ["O", 0.9972, 0.8869, 0.7219], ["La", 0.9621, 0.7814, 0.6603], ["La", 0.236, 0.5101, 0.9373], ["O", 0.8542, 0.9431, 0.6774], ["O", 0.0558, 0.5533, 0.9006], ["O", 0.3986, 0.9415, 0.7039], ["O", 0.8601, 0.9049, 0.821], ["La", 0.6104, 0.625, 0.9308], ["In", 0.3037, 0.9561, 0.9415], ["O", 0.2843, 0.4113, 0.7325], ["O", 0.6551, 0.7804, 0.7352], ["O", 0.021, 0.1368, 0.7433]]}, "structure_after_r2scan": {"lattice_angstrom": [[9.567, 5.524, 0.0], [-9.567, 5.524, 0.0], [0.0, 0.0, 47.747]], "sites_fractional": [["Ga", 0.0028, 0.5033, 0.5797], ["Ga", 0.1688, 0.8356, 0.5926], ["Ga", 0.0035, 0.0025, 0.5811], ["Ga", 0.1723, 0.3369, 0.59], ["Ga", 0.34, 0.6651, 0.5886], ["Ga", 0.3483, 0.1673, 0.5904], ["Ga", 0.5034, 0.4957, 0.5874], ["Ga", 0.6707, 0.8294, 0.5858], ["Ga", 0.505, 0.9974, 0.5893], ["Ga", 0.6794, 0.336, 0.5888], ["Ga", 0.8325, 0.6663, 0.5892], ["Ga", 0.835, 0.1639, 0.5862], ["N", 0.1725, 0.6711, 0.5756], ["N", 0.3357, 0.9959, 0.5759], ["N", 0.1758, 0.1693, 0.576], ["N", 0.3356, 0.4983, 0.574], ["N", 0.5041, 0.8328, 0.5741], ["N", 0.5098, 0.3322, 0.5744], ["N", 0.6688, 0.6627, 0.5733], ["N", 0.8359, 0.9982, 0.5721], ["N", 0.6692, 0.1643, 0.5739], ["N", 0.8375, 0.5048, 0.5731], ["N", 0.0038, 0.8339, 0.5752], ["N", 0.0041, 0.3349, 0.5741], ["Ga", 0.1704, 0.6704, 0.5334], ["Ga", 0.3339, 0.9996, 0.5348], ["Ga", 0.1706, 0.1693, 0.5337], ["Ga", 0.3341, 0.5003, 0.5337], ["Ga", 0.5005, 0.8341, 0.5336], ["Ga", 0.5014, 0.3333, 0.5339], ["Ga", 0.6665, 0.6656, 0.5332], ["Ga", 0.8321, 0.9992, 0.5319], ["Ga", 0.6657, 0.166, 0.5336], ["Ga", 0.8311, 0.5002, 0.5325], ["Ga", 0.0007, 0.8314, 0.5336], ["Ga", 0.0009, 0.332, 0.5327], ["N", 0.0, 0.5, 0.5198], ["N", 0.1667, 0.8333, 0.5198], ["N", 0.0, 0.0, 0.5198], ["N", 0.1667, 0.3333, 0.5198], ["N", 0.3333, 0.6667, 0.5198], ["N", 0.3333, 0.1667, 0.5198], ["N", 0.5, 0.5, 0.5198], ["N", 0.6667, 0.8333, 0.5198], ["N", 0.5, 0.0, 0.5198], ["N", 0.6667, 0.3333, 0.5198], ["N", 0.8333, 0.6667, 0.5198], ["N", 0.8333, 0.1667, 0.5198], ["Ga", 0.0, 0.5, 0.4788], ["Ga", 0.1667, 0.8333, 0.4788], ["Ga", 0.0, 0.0, 0.4788], ["Ga", 0.1667, 0.3333, 0.4788], ["Ga", 0.3333, 0.6667, 0.4788], ["Ga", 0.3333, 0.1667, 0.4788], ["Ga", 0.5, 0.5, 0.4788], ["Ga", 0.6667, 0.8333, 0.4788], ["Ga", 0.5, 0.0, 0.4788], ["Ga", 0.6667, 0.3333, 0.4788], ["Ga", 0.8333, 0.6667, 0.4788], ["Ga", 0.8333, 0.1667, 0.4788], ["N", 0.1667, 0.6667, 0.4654], ["N", 0.3333, 1.0, 0.4654], ["N", 0.1667, 0.1667, 0.4654], ["N", 0.3333, 0.5, 0.4654], ["N", 0.5, 0.8333, 0.4654], ["N", 0.5, 0.3333, 0.4654], ["N", 0.6667, 0.6667, 0.4654], ["N", 0.8333, 1.0, 0.4654], ["N", 0.6667, 0.1667, 0.4654], ["N", 0.8333, 0.5, 0.4654], ["N", 0.0, 0.8333, 0.4654], ["N", 1.0, 0.3333, 0.4654], ["Ga", 0.1667, 0.6667, 0.4245], ["Ga", 0.3333, 1.0, 0.4245], ["Ga", 0.1667, 0.1667, 0.4245], ["Ga", 0.3333, 0.5, 0.4245], ["Ga", 0.5, 0.8333, 0.4245], ["Ga", 0.5, 0.3333, 0.4245], ["Ga", 0.6667, 0.6667, 0.4245], ["Ga", 0.8333, 1.0, 0.4245], ["Ga", 0.6667, 0.1667, 0.4245], ["Ga", 0.8333, 0.5, 0.4245], ["Ga", 0.0, 0.8333, 0.4245], ["Ga", 1.0, 0.3333, 0.4245], ["N", 0.0, 0.5, 0.411], ["N", 0.1667, 0.8333, 0.411], ["N", 0.0, 0.0, 0.411], ["N", 0.1667, 0.3333, 0.411], ["N", 0.3333, 0.6667, 0.411], ["N", 0.3333, 0.1667, 0.411], ["N", 0.5, 0.5, 0.411], ["N", 0.6667, 0.8333, 0.411], ["N", 0.5, 0.0, 0.411], ["N", 0.6667, 0.3333, 0.411], ["N", 0.8333, 0.6667, 0.411], ["N", 0.8333, 0.1667, 0.411], ["Ga", 0.0, 0.5, 0.3701], ["Ga", 0.1667, 0.8333, 0.3701], ["Ga", 0.0, 0.0, 0.3701], ["Ga", 0.1667, 0.3333, 0.3701], ["Ga", 0.3333, 0.6667, 0.3701], ["Ga", 0.3333, 0.1667, 0.3701], ["Ga", 0.5, 0.5, 0.3701], ["Ga", 0.6667, 0.8333, 0.3701], ["Ga", 0.5, 0.0, 0.3701], ["Ga", 0.6667, 0.3333, 0.3701], ["Ga", 0.8333, 0.6667, 0.3701], ["Ga", 0.8333, 0.1667, 0.3701], ["N", 0.1667, 0.6667, 0.3566], ["N", 0.3333, 1.0, 0.3566], ["N", 0.1667, 0.1667, 0.3566], ["N", 0.3333, 0.5, 0.3566], ["N", 0.5, 0.8333, 0.3566], ["N", 0.5, 0.3333, 0.3566], ["N", 0.6667, 0.6667, 0.3566], ["N", 0.8333, 1.0, 0.3566], ["N", 0.6667, 0.1667, 0.3566], ["N", 0.8333, 0.5, 0.3566], ["N", 0.0, 0.8333, 0.3566], ["N", 1.0, 0.3333, 0.3566], ["H", 0.3333, 1.0, 0.3353], ["H", 0.1667, 0.1667, 0.3353], ["H", 0.3333, 0.5, 0.3353], ["H", 0.5, 0.8333, 0.3353], ["H", 0.6667, 0.6667, 0.3353], ["H", 0.6667, 0.1667, 0.3353], ["H", 0.8333, 0.5, 0.3353], ["H", 0.0, 0.8333, 0.3353], ["H", 1.0, 0.3333, 0.3353], ["Ga", 0.0051, 0.4989, 0.9994], ["Ga", 0.1573, 0.8305, 0.0006], ["Ga", 0.9945, 0.0021, 0.0018], ["Ga", 0.1587, 0.3271, 0.0014], ["Ga", 0.332, 0.667, 0.0087], ["Ga", 0.329, 0.1658, 0.9983], ["Ga", 0.4882, 0.5017, 0.9991], ["Ga", 0.6656, 0.8324, 0.9996], ["Ga", 0.4957, 0.9989, 0.9993], ["Ga", 0.6579, 0.3311, 0.9972], ["Ga", 0.8258, 0.6594, 0.9993], ["Ga", 0.8292, 0.1708, 0.9979], ["N", 0.1647, 0.6691, 0.0145], ["N", 0.3278, 0.9984, 0.0125], ["N", 0.1659, 0.1647, 0.0141], ["N", 0.3232, 0.4961, 0.0155], ["N", 0.4992, 0.8347, 0.0141], ["N", 0.4933, 0.3349, 0.0119], ["N", 0.6613, 0.6629, 0.0132], ["N", 0.8279, 0.0033, 0.0136], ["N", 0.6595, 0.1666, 0.0127], ["N", 0.8323, 0.4953, 0.0118], ["N", 0.9909, 0.8298, 0.0135], ["N", 0.9953, 0.3307, 0.0141], ["Ga", 0.1642, 0.6668, 0.0555], ["Ga", 0.333, 0.0005, 0.0537], ["Ga", 0.1674, 0.1663, 0.0545], ["Ga", 0.3324, 0.4975, 0.0558], ["Ga", 0.5026, 0.8362, 0.0552], ["Ga", 0.4994, 0.3334, 0.0532], ["Ga", 0.6663, 0.6662, 0.0539], ["Ga", 0.8326, 0.0014, 0.054], ["Ga", 0.6665, 0.1675, 0.0534], ["Ga", 0.8326, 0.4987, 0.0532], ["Ga", 0.998, 0.8326, 0.0542], ["Ga", 0.9987, 0.3324, 0.0543], ["N", 0.0, 0.5, 0.0678], ["N", 0.1667, 0.8333, 0.0678], ["N", 0.0, 0.0, 0.0678], ["N", 0.1667, 0.3333, 0.0678], ["N", 0.3333, 0.6667, 0.0678], ["N", 0.3333, 0.1667, 0.0678], ["N", 0.5, 0.5, 0.0678], ["N", 0.6667, 0.8333, 0.0678], ["N", 0.5, 0.0, 0.0678], ["N", 0.6667, 0.3333, 0.0678], ["N", 0.8333, 0.6667, 0.0678], ["N", 0.8333, 0.1667, 0.0678], ["Ga", 0.0, 0.5, 0.1088], ["Ga", 0.1667, 0.8333, 0.1088], ["Ga", 0.0, 0.0, 0.1088], ["Ga", 0.1667, 0.3333, 0.1088], ["Ga", 0.3333, 0.6667, 0.1088], ["Ga", 0.3333, 0.1667, 0.1088], ["Ga", 0.5, 0.5, 0.1088], ["Ga", 0.6667, 0.8333, 0.1088], ["Ga", 0.5, 0.0, 0.1088], ["Ga", 0.6667, 0.3333, 0.1088], ["Ga", 0.8333, 0.6667, 0.1088], ["Ga", 0.8333, 0.1667, 0.1088], ["N", 0.1667, 0.6667, 0.1222], ["N", 0.3333, 1.0, 0.1222], ["N", 0.1667, 0.1667, 0.1222], ["N", 0.3333, 0.5, 0.1222], ["N", 0.5, 0.8333, 0.1222], ["N", 0.5, 0.3333, 0.1222], ["N", 0.6667, 0.6667, 0.1222], ["N", 0.8333, 1.0, 0.1222], ["N", 0.6667, 0.1667, 0.1222], ["N", 0.8333, 0.5, 0.1222], ["N", 0.0, 0.8333, 0.1222], ["N", 1.0, 0.3333, 0.1222], ["Ga", 0.1667, 0.6667, 0.1632], ["Ga", 0.3333, 1.0, 0.1632], ["Ga", 0.1667, 0.1667, 0.1632], ["Ga", 0.3333, 0.5, 0.1632], ["Ga", 0.5, 0.8333, 0.1632], ["Ga", 0.5, 0.3333, 0.1632], ["Ga", 0.6667, 0.6667, 0.1632], ["Ga", 0.8333, 1.0, 0.1632], ["Ga", 0.6667, 0.1667, 0.1632], ["Ga", 0.8333, 0.5, 0.1632], ["Ga", 0.0, 0.8333, 0.1632], ["Ga", 1.0, 0.3333, 0.1632], ["N", 0.0, 0.5, 0.1766], ["N", 0.1667, 0.8333, 0.1766], ["N", 0.0, 0.0, 0.1766], ["N", 0.1667, 0.3333, 0.1766], ["N", 0.3333, 0.6667, 0.1766], ["N", 0.3333, 0.1667, 0.1766], ["N", 0.5, 0.5, 0.1766], ["N", 0.6667, 0.8333, 0.1766], ["N", 0.5, 0.0, 0.1766], ["N", 0.6667, 0.3333, 0.1766], ["N", 0.8333, 0.6667, 0.1766], ["N", 0.8333, 0.1667, 0.1766], ["Ga", 0.0, 0.5, 0.2176], ["Ga", 0.1667, 0.8333, 0.2176], ["Ga", 0.0, 0.0, 0.2176], ["Ga", 0.1667, 0.3333, 0.2176], ["Ga", 0.3333, 0.6667, 0.2176], ["Ga", 0.3333, 0.1667, 0.2176], ["Ga", 0.5, 0.5, 0.2176], ["Ga", 0.6667, 0.8333, 0.2176], ["Ga", 0.5, 0.0, 0.2176], ["Ga", 0.6667, 0.3333, 0.2176], ["Ga", 0.8333, 0.6667, 0.2176], ["Ga", 0.8333, 0.1667, 0.2176], ["N", 0.1667, 0.6667, 0.231], ["N", 0.3333, 1.0, 0.231], ["N", 0.1667, 0.1667, 0.231], ["N", 0.3333, 0.5, 0.231], ["N", 0.5, 0.8333, 0.231], ["N", 0.5, 0.3333, 0.231], ["N", 0.6667, 0.6667, 0.231], ["N", 0.8333, 1.0, 0.231], ["N", 0.6667, 0.1667, 0.231], ["N", 0.8333, 0.5, 0.231], ["N", 0.0, 0.8333, 0.231], ["N", 1.0, 0.3333, 0.231], ["H", 0.3333, 1.0, 0.2523], ["H", 0.1667, 0.1667, 0.2523], ["H", 0.3333, 0.5, 0.2523], ["H", 0.5, 0.8333, 0.2523], ["H", 0.6667, 0.6667, 0.2523], ["H", 0.6667, 0.1667, 0.2523], ["H", 0.8333, 0.5, 0.2523], ["H", 0.0, 0.8333, 0.2523], ["H", 1.0, 0.3333, 0.2523], ["O", 0.74, 0.3398, 0.6246], ["La", 0.1561, 0.8266, 0.8805], ["In", 0.8219, 0.7289, 0.7307], ["O", 0.5498, 0.8336, 0.6713], ["La", 0.8554, 0.4261, 0.9342], ["O", 0.5326, 0.2883, 0.8562], ["O", 0.2216, 0.7208, 0.7808], ["In", 0.5926, 0.446, 0.7765], ["O", 0.3544, 0.6729, 0.6265], ["O", 0.6462, 0.605, 0.8071], ["La", 0.5079, 0.2656, 0.9171], ["O", 0.6357, 0.5382, 0.7375], ["O", 0.6597, 0.9484, 0.8769], ["O", 0.1168, 0.5728, 0.6741], ["La", 0.0596, 0.4891, 0.8557], ["O", 0.4585, 0.5353, 0.6811], ["O", 0.9867, 0.4446, 0.735], ["O", 0.2245, 0.1235, 0.6902], ["O", 0.6977, 0.2228, 0.9061], ["In", 0.9173, 0.2423, 0.7532], ["In", 0.3267, 0.8259, 0.7438], ["O", 0.2888, 0.992, 0.7528], ["O", 0.3804, 0.0063, 0.9008], ["O", 0.3446, 0.6856, 0.7175], ["La", 0.3309, 0.1439, 0.8262], ["O", 0.9225, 0.7728, 0.8645], ["In", 0.4795, 0.7532, 0.8727], ["O", 0.9962, 0.0129, 0.9637], ["O", 0.3933, 0.3721, 0.7964], ["La", 0.9736, 0.3487, 0.6507], ["O", 0.4379, 0.6959, 0.9144], ["La", 0.9883, 0.1664, 0.8176], ["O", 0.0428, 0.1983, 0.9032], ["O", 0.5277, 0.9149, 0.7607], ["In", 0.5264, 0.6644, 0.6458], ["O", 0.057, 0.5148, 0.9624], ["In", 0.2206, 0.2929, 0.8777], ["O", 0.4461, 0.5363, 0.9639], ["O", 0.9505, 0.5872, 0.828], ["La", 0.6782, 0.007, 0.9333], ["O", 0.3863, 0.181, 0.6279], ["O", 0.8881, 0.254, 0.8489], ["O", 0.8075, 0.8487, 0.9156], ["In", 0.7222, 0.9962, 0.6478], ["O", 0.0713, 0.3592, 0.7856], ["In", 0.2215, 0.3086, 0.7679], ["O", 0.6937, 0.4913, 0.905], ["La", 0.7182, 0.3829, 0.7126], ["O", 0.5244, 0.2664, 0.6839], ["La", 0.6755, 0.8434, 0.788], ["La", 0.9011, 0.9691, 0.8774], ["In", 0.3764, 0.1214, 0.7147], ["O", 0.158, 0.1188, 0.7907], ["O", 0.4774, 0.7438, 0.8177], ["O", 0.1636, 0.3399, 0.6278], ["La", 0.6499, 0.1437, 0.861], ["O", 0.145, 0.1167, 0.853], ["O", 0.1335, 0.817, 0.9619], ["In", 0.1499, 0.1652, 0.9376], ["O", 0.2343, 0.421, 0.8446], ["O", 0.7297, 0.1863, 0.7338], ["In", 0.0297, 0.0935, 0.7007], ["O", 0.4825, 0.9813, 0.9608], ["O", 0.1576, 0.8298, 0.6309], ["O", 0.081, 0.2961, 0.6871], ["O", 0.2886, 0.7301, 0.8576], ["O", 0.7926, 0.0977, 0.7869], ["In", 0.9584, 0.836, 0.9427], ["In", 0.0931, 0.968, 0.7597], ["O", 0.5416, 0.6038, 0.8643], ["La", 0.3103, 0.7912, 0.6615], ["O", 0.495, 0.4874, 0.6251], ["O", 0.526, 0.0002, 0.6279], ["O", 0.1143, 0.9645, 0.914], ["La", 0.3273, 0.3172, 0.658], ["O", 0.6622, 0.8353, 0.9621], ["In", 0.5726, 0.1906, 0.6478], ["O", 0.9411, 0.764, 0.7742], ["In", 0.3327, 0.8219, 0.8166], ["O", 0.7473, 0.3919, 0.7801], ["In", 0.9651, 0.7935, 0.8204], ["O", 0.3374, 0.3466, 0.913], ["O", 0.3214, 0.1506, 0.9585], ["In", 0.4892, 0.6034, 0.7215], ["O", 0.6934, 0.8258, 0.6235], ["La", 0.6336, 0.9682, 0.711], ["O", 0.6432, 0.341, 0.959], ["O", 0.8724, 0.1476, 0.6223], ["In", 0.4387, 0.5397, 0.825], ["In", 0.1625, 0.4881, 0.7097], ["O", 0.8403, 0.6651, 0.6265], ["O", 0.8187, 0.1947, 0.9603], ["La", 0.71, 0.5356, 0.8584], ["La", 0.9877, 0.5499, 0.7795], ["O", 0.7295, 0.1649, 0.6731], ["O", 0.1837, 0.8923, 0.8294], ["O", 0.8188, 0.6481, 0.9602], ["O", 0.5142, 0.261, 0.7459], ["La", 0.5929, 0.1379, 0.7757], ["O", 0.4791, 0.0373, 0.8206], ["O", 0.1638, 0.3218, 0.9635], ["O", 0.8457, 0.6202, 0.6972], ["O", 0.0083, 0.9021, 0.7202], ["La", 0.9498, 0.7849, 0.6616], ["La", 0.244, 0.5165, 0.9373], ["O", 0.8597, 0.9594, 0.6764], ["O", 0.0497, 0.5703, 0.8979], ["O", 0.4073, 0.9539, 0.7043], ["O", 0.8693, 0.9203, 0.8205], ["La", 0.6149, 0.6375, 0.9306], ["In", 0.3059, 0.964, 0.9416], ["O", 0.2994, 0.4331, 0.7345], ["O", 0.6726, 0.7948, 0.7367], ["O", 0.034, 0.1459, 0.7438]]}, "definitions": "The barrier for holes is the channel's valence edge less the insulator's, and that for electrons is the insulator's conduction edge less the channel's. By our own rule, the glass's valence edge passes over one filled level for every 20 anions, which in oxides usually puts it 0.2 to 0.7 eV under the highest, and with nitrogen can put it further. Its conduction edge passes over up to as many empty levels that are spread over fewer than ten atoms.", "run_times": ["r²SCAN and HSE06 on the channel's crystal (4 atoms): 11 s on 16 vCPUs (Intel Xeon).", "melt, quench and vibrations of the glass with PET-MAD, 6 runs (100 atoms): 862 to 1,964 s each on 4 vCPUs (AMD EPYC, Intel Xeon).", "r²SCAN relaxation of the glass in the DFT code, 6 runs (100 atoms): 172 to 938 s each on 16 vCPUs (AMD EPYC, Intel Xeon).", "levels of the glass in the DFT code, once with HSE06 and twice with dielectric-dependent PBE0, 6 runs (100 atoms): 306 to 519 s each on 16 vCPUs (AMD EPYC, Intel Xeon).", "melt and quench of the insulator on the channel with PET-MAD, 10 runs (282 atoms): 583 to 1,349 s each on 16 vCPUs (AMD EPYC, Intel Xeon).", "r²SCAN relaxation of the stack in the DFT code, 10 runs (372 atoms): 438 to 1,055 s each on 16 vCPUs (AMD EPYC, Intel Xeon)."]}